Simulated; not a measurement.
{"formula": "CuCoCr4S8", "space_group": "F-43m", "property": "optical response and colour of a metal", "method": {"name": "r²SCAN", "program": "dft", "known_error": "In our tests on 21 metals, its reflectance near 633 nm missed the measured one by 4 percentage points in the median, but by 19 to 28 in copper, TiN and AuAl₂, and in an earlier test by 38 in VN."}, "notes": ["The spectrum is that of independent particles, without local fields or spin–orbit coupling. The free electrons' damping isn't calculated, but taken as 0.1 eV. The transitions between bands are smeared by 0.1 eV, and their lifetimes, which would smooth peaks and dips, are left out.", "A reflectance is a flat surface's at normal incidence, and the colour is that of its mirror reflection in daylight. They and ε are means over polarisations. The film is free-standing and has that mean ε, and the sunlight is AM1.5G. The sphere is far smaller than the wavelength, and a value for a range is a mean over photon energy. The dip is the lowest clear local minimum from 390 to 750 nm, and its place is only rough.", "These are the figures of the magnetic order that is given, and can change much with that order. The plasma energy and colour can be far off if the moments are false.", "The lowest plasmon is taken as the first energy at which ε₁ rises through zero with an ε₂ under 2, or under 5 if that zero is sharp. The strongest peak of energy loss can lie far higher.", "The remaining notes are on the crystal's structure and ground state.", "Without a U, r²SCAN can turn an insulating sulfide or selenide with moments into a metal, as r²SCAN did GaV₄S₈ in our tests, though most such metals had no gap in HSE06 either.", "r²SCAN can give a metal moments that are too large, or that the real one lacks, and can choose the wrong order."], "caution": "The crystal's structure or ground state is in some doubt; see the notes after the results.", "structure": {"cell": {"a": 9.859}, "sites": [["Cu", "4a", 0, 0, 0], ["Co", "4c", 0.25, 0.25, 0.25], ["Cr", "16e", 0.6261, 0.6261, 0.6261], ["S", "16e", 0.3818, 0.3818, 0.3818], ["S", "16e", 0.8674, 0.8674, 0.8674]], "relaxed_in": "r²SCAN", "starting_structure": "a calculated one from the Materials Project"}, "values": {"unscreened_plasma_energy_of_free_electrons_eV": 1.58, "lowest_plasmon_eV": 0.76, "interband_onset_eV": null, "width_of_clear_window_above_plasmon_eV": 0.0, "reflectance_percent": {"450 nm": 35, "550 nm": 31, "633 nm": 24, "650 nm": 24}, "permittivity_at_633_nm": {"ε1": 7.5, "ε2": 3.4}, "dip_in_reflectance": {"wavelength_nm": 680, "reflectance_percent": 24}, "interband_ε2": {"0.5 eV": 23, "0.75 eV": 3.3, "1 eV": 7.8, "1.25 eV": 7.5, "1.5 eV": 5.6, "2 eV": 3.2, "3 eV": 8.1, "5 eV": 6.3}, "colour_CIELAB": {"L*": 62, "a*": -5, "b*": -7, "C*": 9}, "sunlight_absorbed_by_an_opaque_piece_percent": 69, "daylight_through_a_10_nm_film_percent": 55, "absorption_of_a_small_sphere_in_water_um2_per_um3": {"400 to 700 nm": 8.6, "700 to 1350 nm": 6.6}, "mean_interband_ε2_from_800_to_2500_nm": 7.6}, "ground_state": {"method": "r²SCAN", "program": "dft", "energy_above_hull_meV_per_atom": 5, "magnetic_order": "ferrimagnetic"}, "notes_on_the_results": {"notes": ["With the transitions between bands, the lowest plasmon lies at 0.76 eV, where the mean ε₁ rises through zero and ε₂, with the free electrons' part, is 3.6. With such a loss a zero counts only if its width is under a fifth of its energy, and this one's width is 0.11 eV, which depends on the assumed damping.", "Up to 8 eV, the mean ε₂ of the transitions between bands has local peaks of 9.2 at 1.1 eV and 10 at 3.4 eV. It is already over 1 at 0.3 eV, the lowest energy that is looked at, so no onset is given. It is over 1 at the plasmon, so no clear window, in which it would stay under 1, opens there.", "Between 0.5 and 5 eV, a small sphere of it in water absorbs with its most prominent peak at 0.72 eV, where its cross-section for each volume is 15 μm² per μm³ and ε is −2.4 + 4.9i. By 5 eV that cross-section has risen further, to 49. The sphere's plasmon needs ε₁ near −3.5 and a small ε₂.", "The remaining notes are on the crystal's structure and ground state.", "The Co ions lie on a symmetry axis and, by a rough count from the net moment, may have their d level partly filled, and no run started from a Jahn–Teller distortion that alternates from ion to ion. So r²SCAN could have missed a gap that needs such a distortion, or an order of the orbitals or charges.", "The ground state's Fermi level lies about 0.2 eV below a gap of about 0.6 eV, with 1 hole between them for every 14 atoms."]}, "run_times": {"this_property": ["r²SCAN single point with independent-particle optics (14 atoms, 7×7×7 k-mesh, 171 bands, k·p interpolation between the k-points, spin-polarised): 2.7 min on 4 vCPUs (AMD EPYC)."]}}